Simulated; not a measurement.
{"formula": "BaIrIn4", "space_group": "Pmma", "property": "surface energy and work function", "of": {"face": "(1 0 1)", "terminations": ["In, with Ba at 0.86 Å beneath it as cut", "Ba, with In at 0.28 Å beneath it as cut"]}, "method": {"name": "r²SCAN on a slab", "program": "dft", "known_error": "In our r²SCAN tests, work functions were 0.2 eV too low on average and up to 0.7 (37 faces of 16 crystals), and five elements' mean surface energies within 21% of measurement; compounds' are untested."}, "notes": ["The surface stress is rough: in our test on one face of a metal, it went from 0.8 to 1.9 N/m with the mesh and the thickness.", "The cut breaks 21.1 Ba–In (3.49 to 3.84 Å), 13.4 In–In (3.13 to 3.51 Å) and 1.9 Ir–In (2.61 Å) bonds per nm², for the two new faces together.", "The slab's two sides differ, so its energy and stress are their means, and any pair of numbers is in the order of the terminations.", "The slab is bare and stoichiometric. A learned potential (PET-OMat) chose its cut and starting positions, from which r²SCAN relaxed it, with its middle held. A reconstruction may have been missed, and no other thickness was tried.", "The values leave out spin–orbit coupling."], "values": {"mean_surface_energy_J_per_m2": 0.86, "work_function_eV": [3.55, 2.99], "mean_tensile_surface_stress_averaged_over_directions_N_per_m": 0.7, "outer_atoms_move_out_from_slab_middle_A": [{"In": -0.03}, {"Ba": -0.14}]}, "structure": {"cell": {"a": 8.705, "b": 4.416, "c": 8.006}, "sites": [["Ba", "2e", 0.25, 0, 0.395], ["Ir", "2e", 0.25, 0, 0.8191], ["In", "2a", 0, 0, 0], ["In", "2f", 0.25, 0.5, 0.0567], ["In", "4j", 0.0695, 0.5, 0.7055]], "relaxed_in": "r²SCAN", "starting_structure": "a measured one from the Crystallography Open Database", "slab": {"atoms": 24, "thickness_A": 11.8, "surface_cell": {"a": 4.42, "b": 11.83, "gamma": 90.0}}}, "ground_state": {"method": "r²SCAN", "program": "dft", "energy_above_hull_meV_per_atom": 2, "magnetic_order": "none"}, "notes_on_the_results": {"notes": ["Another cut of this face gives 0.85 J/m²."]}, "run_times": {"this_property": ["The learned potential PET-OMat, first guess at the structure, which DFT may not use (12 atoms): 9 s on 4 vCPUs (AMD EPYC).", "The learned potential PET-OMat, screening and relaxations of candidate slabs, 3 runs (at most 112 atoms): from 57 s (1 face) to 4.0 min (13 faces) on 16 vCPUs, summing to 6.0 min.", "r²SCAN relaxation in a fixed cell, 5 runs (cell with vacuum): from 34 s (24 atoms, 45 k-points, 4 steps) to 4.1 min (24 atoms, 36 k-points, 6 steps) on 16 vCPUs, summing to 9.9 min.", "r²SCAN single point, 10 runs: from 21 s (12 atoms, 819 k-points) to 3.7 min (48 atoms, 52 k-points, cell with vacuum) on 16 vCPUs, summing to 13 min.", "Together these used 7.7 vCPU-hours.", "These runs were for 5 cuts of its faces together."]}}